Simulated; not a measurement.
{"formula": "SrHfS3", "space_group": "Pnma", "property": "point defect", "of": {"defect": "Nb on Hf's site"}, "method": {"name": "DD-RSH-CAM supercell at one k-point, with the atoms held where r²SCAN left them after a search in PBEsol, and corrected for its size", "program": "VASP 6.6.1, with our DFT code for the band gap and the permittivities, and pydefect 0.10.1 for the correction", "known_error": "Seventeen donors' levels were 0.19 eV from measured ones on average, but the six deeper than 0.1 eV were 0.4 off and the worst 1.7."}, "notes": ["Charges from +1 to −3 were calculated, in a supercell of 60 atoms whose images lie 9.8 Å apart. There, at one mean-value k-point, away from Γ, VASP relaxed 20 defect structures with PBEsol, and then, with r²SCAN, the best at each charge that the defect held. A relaxation stops, often at its first step in the second functional, once it is predicted to gain under 4 meV more in the first or 8 meV in the second, and that gain is counted. One that runs out of steps may have up to 50 meV left. The size correction (after Kumagai and Oba) uses a static permittivity of 36 to 40 by axis.", "VASP then ran DD-RSH-CAM on six of the defect's structures and on the perfect cell, with the atoms held. Those are the states that were stable in r²SCAN or might become so, with any other spin that lay lowest in PBEsol but that neither of the two could hold, and the hybrid hasn't tested any other charge. The valence-band top is the perfect cell's highest level, moved by r²SCAN's step from its k-point to the true top, and the gap of 2.6 eV is DD-RSH-CAM's by our DFT code. These values leave out spin–orbit coupling, which narrows the ground state's gap by 0.11 eV. DD-RSH-CAM's share of exact exchange falls from 100% at short range to 14% at long range, which is the inverse of the crystal's electronic permittivity, and is half way between at 0.4 Å. Where a band edge is made of d levels whose shell isn't full, DD-RSH-CAM's gap can be far too wide: by 1 to 3 eV in the monoxides from MnO to NiO (Liu et al., 2020, J. Phys.: Condens. Matter 32, 015502). In our tests it is 0.7 eV too wide in TiO₂, whose shell is empty, and in LiCoO₂, whose cobalt has no moment, it is 6.5 eV where HSE06 gives 4.2.", "Each charge's spin was chosen at a k-point that splits degenerate levels, and in PBEsol unless another came close there, so a higher one may be the true one. Only the nearest neighbours are listed, so longer bonds may be left out.", "The remaining notes are on the crystal's structure and ground state.", "The gap in r²SCAN is typically 20 to 30% too narrow, by our tests.", "With spin–orbit coupling a gap in r²SCAN is usually too narrow, so it needn't be nearer the real one than the gap without."], "caution": "Some of these results are doubtful; see the notes after them.", "values": {"host_band_gap_eV": 2.59, "stable_charges": [1, 0, -1, -2], "transition_levels": [{"charges": "+1/0", "above_valence_band_eV": 1.44, "below_conduction_band_eV": 1.15}, {"charges": "0/-1", "above_valence_band_eV": 1.88, "below_conduction_band_eV": 0.71}, {"charges": "-1/-2", "above_valence_band_eV": 2.36, "below_conduction_band_eV": 0.22}]}, "structure": {"cell": {"a": 7.088, "b": 9.746, "c": 6.741}, "sites": [["Sr", "4c", 0.0768, 0.25, 0.4768], ["Hf", "4a", 0, 0, 0], ["S", "4c", 0.4823, 0.25, 0.5941], ["S", "8d", 0.1981, 0.548, 0.694]], "relaxed_in": "r²SCAN", "starting_structure": "a calculated one from the Materials Project"}, "ground_state": {"method": "r²SCAN", "program": "our DFT code", "energy_above_hull_meV_per_atom": 7, "magnetic_order": "none"}, "notes_on_the_results": {"notes": ["As the Fermi level rises through the gap, the defect's charge goes from +1 to 0, then −1, then −2. (+1/0) lies 1.44 eV above the valence-band top and 1.15 eV below the conduction-band bottom. (0/−1) lies 1.88 eV above the valence-band top and 0.71 eV below the conduction-band bottom. (−1/−2) lies 2.36 eV above the valence-band top and 0.22 eV below the conduction-band bottom.", "Counting from the valence-band top, the study from r²SCAN's energies, in HSE06's gap of 2.3 eV, has (+1/0) at 1.52 eV; (0/−1) unsettled at 1.89 eV; (−1/−2) at 2.22 eV. That puts (+1/0) 0.80 eV and (−1/−2) 0.10 eV below HSE06's conduction-band bottom. That study's energy at a charge of 0 isn't plain r²SCAN's, whose self-interaction tends to spread a carrier. The trapped electron's energy is taken from its orbital, as calculated in the same structure without that carrier.", "At a charge of +1, it has 6 S at 2.44 to 2.51 Å, where Hf had 6 S at 2.52 to 2.55 Å. At a charge of 0, with one unpaired electron and 89% of the atoms' spin on one Nb, it has 6 S at 2.46 to 2.55 Å, where Hf had 6 S at 2.52 to 2.55 Å. At a charge of −1, with two unpaired electrons and 87% of the atoms' spin on one Nb, it has 6 S at 2.55 Å, where Hf had 6 S at 2.52 to 2.55 Å. At a charge of −2, with three unpaired electrons and 80% of the atoms' spin on one Nb, it has 6 S at 2.55 to 2.59 Å, where Hf had 6 S at 2.52 to 2.55 Å.", "In DD-RSH-CAM some of the charge is in a band at a charge of −3, so that state is left out.", "With self-interaction taken out, the study in r²SCAN traps an electron 0.80 eV from the conduction-band bottom, at a charge of 0. Methods can differ by half an eV or more on such a carrier, even on one structure.", "Where Nb has a partly filled d or f shell, its levels are less sure, since its structures and spins come from semilocal functionals, and a hybrid too can misplace such a shell. That near the conduction-band bottom, and at so high a charge, (−1/−2) may not lie in the gap at all, given the error of the correction for the cell's size.", "The remaining notes are on the crystal's structure and ground state.", "The crystal lies 7 meV per atom above another structure of this formula, one from OQMD in space group Pnma too but with its atoms arranged differently."]}, "run_times": {"this_property": ["Our DFT code, r²SCAN DFPT permittivity and Born charges with their ground state (20 atoms, 36 k-points, further k-points of its own for the field's response): 2.1 min on 16 vCPUs (AMD EPYC).", "Our DFT code, RPA@r²SCAN dielectric matrix at one q-point with its ground state (20 atoms, 2 k-points, 1,942 empty bands, 150 eV screening cutoff): 1.7 min on 16 vCPUs (Intel Xeon).", "Our DFT code, DD-RSH-CAM single point (20 atoms, 24 k-points): 2.7 min on 16 vCPUs (AMD EPYC).", "Our DFT code, DD-RSH-CAM's screened stand-in single point with band energies (20 atoms, 24 k-points, bands at 5 k-points): 4.5 min on 16 vCPUs (AMD EPYC).", "Our DFT code, r²SCAN single point (20 atoms, 24 k-points): 33 s on 4 vCPUs (AMD EPYC).", "Our DFT code, HSE06 single point with band energies (20 atoms, 24 k-points, bands at 5 k-points): 4.3 min on 16 vCPUs (AMD EPYC).", "Our DFT code, r²SCAN single point with band energies (20 atoms, 54 k-points, bands at 4 k-points): 37 s on 4 vCPUs (AMD EPYC).", "Our DFT code, r²SCAN DFPT Γ-point phonons, permittivity and Born charges with their ground state (20 atoms, 36 k-points, further k-points of its own for the field's response): 3.1 min on 16 vCPUs (AMD EPYC).", "pydefect, finite-size charge corrections, 33 runs: 2 to 4 s each on 4 vCPUs (AMD EPYC), summing to 76 s.", "Its runs, timed or not, include those on the perfect crystal, and the semilocal search for the defect's structures."]}}